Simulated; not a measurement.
{"formula": "SrMg3In9", "space_group": "C2/m", "property": "orbital make-up of the electronic states", "method": {"name": "r²SCAN, with Löwdin's projections of the states", "program": "our DFT code", "known_error": "In our tests on 61 crystals, our DFT code and VASP agreed within 0.05 eV on a centre and 1 point on a share nine times in ten, but another choice of orbitals often changes a share by 10 to 60% of itself, and typically moves a centre by 0.1 eV, or by 0.3 for an early metal's d and 0.7 for a metal's p."}, "notes": ["Our DFT code projects the states on free atoms' orbitals, made orthogonal by Löwdin's method, and our own script averages over energy, so counts and shares are approximate.", "A shell's centre is the mean energy of the middle 80% of its filled states, over all its element's atoms, and its marks are the means around their 10% and 90% points. Its count includes its share of the bonds, so a formally empty shell has one too.", "Energies are from the Fermi level, and states are counted down to −17 eV. A shell may have gaps between its marks, so its centre is a mean and needn't be a level. Weight in a distant band can pull a mark far out, and the centre too.", "Densities of states are of both spins, and are converged to about 5%, except beside narrow peaks and in dips. Those at the Fermi level are averaged over about 0.1 eV, so beside a steep edge they take in its tail.", "The rest of the states lies in shells that aren't named, such as most elements' outer s, or in no orbital, as between the atoms. Most metals' empty p shells aren't projected on, so their neighbours' counts and shares take in part of that weight.", "The empty d shell of Sr is projected on for the shares, and not for the counts.", "The d shell of Sr is wide enough to take in part of the neighbours' states, so its weight at the Fermi level can be too high.", "These states are calculated without spin–orbit coupling, which would split In 5p."], "values": {"filled_shells": {"In 5s": {"electrons_per_atom": 1.4, "centre_eV": -5.07, "lower_mark_eV": -8.5, "upper_mark_eV": -1.1}, "In 5p": {"electrons_per_atom": 2.2, "centre_eV": -3.18, "lower_mark_eV": -7.2, "upper_mark_eV": -0.6}}, "states_at_the_fermi_level_per_eV_per_atom": 0.4, "mean_states_per_eV_per_atom_in_ranges_from_the_fermi_level": {"−1.5 to 0 eV": 0.39, "−0.3 to 0 eV": 0.4, "0 to 0.3 eV": 0.41, "0 to 1.5 eV": 0.45}, "shares_at_the_fermi_level_percent": {"In 5p": 59, "In 5s": 23, "Sr 4d": 6, "the rest": 12}, "states_at_the_fermi_level_per_eV_per_atom_of_its_element": {"Sr 4d": 0.33, "In 5s": 0.13, "In 5p": 0.33}}, "structure": {"cell": {"a": 6.211, "b": 15.031, "c": 7.766, "beta": 112.29}, "sites": [["Sr", "2a", 0, 0, 0], ["Mg", "2d", 0, 0.5, 0.5], ["Mg", "4e", 0.25, 0.25, 0], ["In", "2c", 0, 0, 0.5], ["In", "8j", 0.0992, 0.3903, 0.2166], ["In", "8j", 0.1757, 0.1762, 0.3472]], "relaxed_in": "r²SCAN", "starting_structure": "a calculated one from the Alexandria database"}, "ground_state": {"method": "r²SCAN", "program": "our DFT code", "energy_above_hull_meV_per_atom": 45, "magnetic_order": "none"}, "notes_on_the_results": {"notes": ["Within 1.5 eV of the Fermi level the density of states, per eV and atom and averaged over about 0.1 eV, is highest (0.52) at +1.45 eV. Within 1.5 eV of the Fermi level it is lowest (0.36) at −0.35 eV."]}, "run_times": {"this_property": ["Our DFT code, r²SCAN single point with density of states, 2 runs (13 atoms, 245 k-points, 1,296-point k-mesh for the density of states): 66 to 71 s each on 16 vCPUs (AMD EPYC).", "Of these, the runs added for the analysis of the shells (methods run: r²SCAN) used 19 vCPU-minutes.", "Of these, the runs added for the analysis of the Fermi level (methods run: r²SCAN) used 18 vCPU-minutes.", "A calculation may also rest on runs that weren't added for it."]}}